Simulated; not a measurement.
{"formula": "RhGa3", "space_group": "P4_2/mnm", "property": "relaxed structure and ground state", "method": {"name": "B3LYP", "program": "dft", "in_general": "The crystal is relaxed with density functional theory in a plane-wave PAW code, using B3LYP, a hybrid functional that was fitted to molecules, with a fifth of exact exchange, with spin. DFT starts from a learned potential's guess (PET-MAD or PET-OMat) where that lies near the starting structure, and from the starting structure too where the guess goes far. A few collinear magnetic orders are tried wherever a moment survives, and the relaxation keeps the starting symmetry unless such an order lowers it. All this is at 0 K, for perfectly ordered crystals, without zero-point energy, spin–orbit coupling, a Hubbard U or long-range dispersion forces. Here r²SCAN relaxes each crystal first and searches its magnetic orders. B3LYP then relaxes it again on a coarser k-mesh, and its energy is corrected to the usual mesh by the change that r²SCAN shows between the two. In HSE06, where we tested it, that leaves an error of about 2 meV per atom in an insulator, and up to 20 in a metal. Where both functionals give a crystal no moments and a gap of over 0.15 eV, and r²SCAN shows that the coarser mesh displaces its structure, that is corrected in the same way."}, "notes": ["B3LYP began from r²SCAN's result, and ran on a coarser k-mesh. Its energy is corrected to the usual mesh by the change that r²SCAN shows between the two, which in a metal leaves it uncertain by 5 to 20 meV per atom."], "structure": {"cell": {"a": 6.568, "c": 6.776}, "sites": [["Rh", "4f", 0.1643, 0.1643, 0], ["Ga", "4c", 0, 0.5, 0], ["Ga", "8j", 0.3577, 0.3577, 0.2519]], "relaxed_in": "B3LYP", "starting_structure": "a calculated one from the Materials Project", "before_relaxation": {"space_group": "P4_2/mnm", "cell": {"a": 6.484, "c": 6.594}, "sites": [["Rh", "4f", 0.1601, 0.1601, 0], ["Ga", "4c", 0, 0.5, 0], ["Ga", "8j", 0.3571, 0.3571, 0.2493]]}}, "values": {"volume_Å3_per_atom": 18.27, "density_g_per_cm3": 7.09, "formation_energy_eV_per_atom": -0.519, "band_gap_eV": 0.0, "magnetic_order": "none"}, "notes_on_the_results": {"notes": ["Relaxed RhGa₃: space group P4_2/mnm, 16 atoms in the primitive cell, 18.27 Å³ per atom, 7.09 g/cm³", "Neighbours: Rh has 8 Ga (2 at 2.45, 2 at 2.48 and 4 at 2.63 Å) and 1 Rh at 3.05 Å. Ga1 has 2 Rh at 2.45 Å (180° apart) and 8 Ga (4 at 3.04 and 4 at 3.05 Å). Ga2 has 3 Rh (1 at 2.48 and 2 at 2.63 Å) and 5 Ga (1 at 2.64, 2 at 3.04 and 2 at 3.05 Å).", "Formation energy: −0.519 eV per atom, from fcc Rh (space group Fm-3m) and α-Ga (space group Cmce).", "Magnetism: no moments. No lower state with moments came from a search in r²SCAN, or from a start with high spins in B3LYP.", "r²SCAN had relaxed the crystal to 17.28 Å³ per atom.", "Band gap (B3LYP): none, so it is a metal."]}, "run_times": {"this_calculation": ["r²SCAN single point, 6 runs (16 atoms): from 12 s (128 k-points, light settings) to 70 s (320 k-points) on 4 vCPUs, summing to 3.3 min.", "r²SCAN relaxation (16 atoms, 128 k-points, 7 steps): 16 s on 16 vCPUs (AMD EPYC).", "B3LYP single point (16 atoms, 54 k-points): 2.1 min on 16 vCPUs (AMD EPYC).", "B3LYP single point, 2 runs (16 atoms, 54 k-points, spin-polarised): 1.9 to 3.4 min each on 32 vCPUs (AMD EPYC).", "B3LYP relaxation (16 atoms, 54 k-points, 6 steps): 12 min on 16 vCPUs (Intel Xeon).", "Together these used 7.0 vCPU-hours."]}}